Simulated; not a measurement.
{"formula": "SmCu3Fe4O12", "space_group": "Im-3", "property": "lattice thermal conductivity", "of": {"temperature_K": 600}, "method": {"name": "the phonons' Boltzmann equation with three-phonon, four-phonon and isotope scattering but none by spins, and wave-like tunnelling between branches, on forces from r²SCAN+U", "program": "Our DFT code, phono3py 4.13 and FourPhonon 1.3, with our own scripts for the force constants and the isotopes' scattering", "known_error": "In our test of r²SCAN near 300 K on 44 crystals that are bonded in three dimensions, it lay typically 13% above single crystals' measured values and 50% above polycrystals', and one in ten was off by a factor of 2. None of those was a metal or a magnet, or held hydrogen. Our tests used an earlier version of our scripts."}, "notes": ["The conductivity is a mean over directions, for the perfect lattice as it is at 0 K, whether or not that survives to this temperature.", "The force constants were fitted to the forces in 26 randomly displaced supercells, with Born charges found by perturbation theory in our DFT code with PBEsol+U, on the crystal as relaxed in that, with a U of 3.5 eV on Fe.", "The forces are those of the antiferromagnetic state that was calculated, at 0 K. Heat that the spins carry is left out, and so is their scattering of phonons. That scattering would lower the lattice's part, above all where the spins are disordered. In our test at 300 K, MnF₂, MnO and MnTe, and NiO and Fe₂O₃ with a U, came out at 0.7 to 1.4 times their measured conductivities, but Cr₂O₃ at 3.4 times.", "The strongest bonds set the cubic forces' share, which says little of a loosely held atom.", "The carriers' medians are weighted by the heat that each mode carries, and that of the free path needn't be the product of the other two. These medians follow whichever modes still carry the heat, so more scattering can raise them.", "Branches are counted from the lowest at each wavevector.", "The phonons' mesh has 343 wavevectors, and a listed mode's share of the heat is that of all its equivalent wavevectors together. The modes nearest Γ also stand for the longer waves that the mesh misses, so their shares, and those of the lowest frequencies, depend on the mesh.", "Tunnelling between branches is in the conductivity, and is left out of the shares of the heat and of the medians.", "The 4f levels of Sm, which scatter phonons and hold heat in a real crystal, are left out.", "The heat capacity and the diffusivity too are the vibrations' alone.", "Wavevectors q are in the reciprocal axes of the conventional cell.", "Our tests of these vibrations against measurement had no crystal with a partly filled 4f shell in the core.", "The remaining notes are on the crystal's structure and ground state.", "The measured crystal that matches it was made under high pressure, and may be only metastable at normal pressure.", "Sm is calculated as trivalent, with its 4f electrons held in the core, so their moment and levels are left out. Its PAW file is pslibrary's, regenerated with an added f projector that was set by agreement with VASP.", "r²SCAN binds monovalent Cu in oxides too weakly against divalent Cu and the metal, by about 0.1 eV for each Cu atom in our test against measurement. So it makes Cu₂O unstable against CuO and Cu, though the real one is stable. Sm's empty 4f level may really lie below the conduction band, and narrow the gap.", "In our tests on oxides, the gap in r²SCAN with a U missed measured ones by 0.5 eV on average, and was about as often too wide as too narrow.", "r²SCAN+U can choose the wrong magnetic order, or give one to a crystal that really has none."], "values": {"conductivity_W_per_m_K": 3.9, "isotopically_pure_conductivity_W_per_m_K": 3.9, "conductivity_in_100_nm_grains_W_per_m_K": 2.9, "frequency_below_which_heat_is_carried_in_100_nm_grains_cm-1": {"50%": 78, "90%": 302}, "percent_of_heat_by_the_lowest_three_branches_in_100_nm_grains": 57, "lattice_thermal_diffusivity_mm2_per_s": 1.0, "isochoric_heat_capacity_MJ_per_m3_K": 3.82, "heat_carriers": {"median_free_path_nm": 29, "median_speed_km_per_s": 3.7, "median_lifetime_ps": 7.1, "percent_of_heat_capacity_that_carries_half_the_heat": 0.25}, "frequency_below_which_heat_is_carried_cm-1": {"50%": 65, "90%": 249}, "percent_of_heat_by_frequency_cm-1": {"0 to 50": 27, "50 to 100": 42, "100 to 150": 9, "150 to 200": 9, "200 to 250": 4, "250 to 300": 3, "300 to 350": 0, "350 to 400": 1, "400 to 450": 0, "over 450": 5}, "percent_of_heat_by_branch": {"1": 14, "2": 38, "3": 17, "4": 2, "5": 2, "6": 5, "7 to 60": 22}, "modes_that_carry_the_most_heat": [{"branch": 2, "at": "q = (1/7, 1/7, 0)", "equivalent_wavevectors": 12, "frequency_cm-1": 37, "speed_km_per_s": 3.9, "lifetime_ps": 35, "percent_of_heat": 21.8}, {"branch": 3, "at": "q = (1/7, 1/7, 0)", "equivalent_wavevectors": 12, "frequency_cm-1": 66, "speed_km_per_s": 6.7, "lifetime_ps": 8.9, "percent_of_heat": 16.1}, {"branch": 2, "at": "q = (2/7, 0, 0)", "equivalent_wavevectors": 6, "frequency_cm-1": 52, "speed_km_per_s": 3.9, "lifetime_ps": 22, "percent_of_heat": 5.5}, {"branch": 1, "at": "q = (1/7, 1/7, 0)", "equivalent_wavevectors": 12, "frequency_cm-1": 36, "speed_km_per_s": 3.7, "lifetime_ps": 9.7, "percent_of_heat": 5.3}, {"branch": 2, "at": "q = (2/7, 1/7, 1/7)", "equivalent_wavevectors": 24, "frequency_cm-1": 61, "speed_km_per_s": 3.5, "lifetime_ps": 5.4, "percent_of_heat": 4.0}, {"branch": 1, "at": "q = (2/7, 0, 0)", "equivalent_wavevectors": 6, "frequency_cm-1": 51, "speed_km_per_s": 3.8, "lifetime_ps": 16, "percent_of_heat": 3.7}, {"branch": 1, "at": "q = (2/7, 1/7, 1/7)", "equivalent_wavevectors": 24, "frequency_cm-1": 59, "speed_km_per_s": 3.1, "lifetime_ps": 4.3, "percent_of_heat": 2.4}, {"branch": 2, "at": "q = (2/7, 2/7, 0)", "equivalent_wavevectors": 12, "frequency_cm-1": 71, "speed_km_per_s": 3.4, "lifetime_ps": 6.8, "percent_of_heat": 2.1}], "heat_capacity_weighted_anharmonic_linewidth_percent_of_frequency": 3.9, "cubic_forces_at_classical_thermal_displacements_percent_of_harmonic": 20, "four_phonon_percent_of_heat_carrying_phonons_scattering": 9, "tunnelling_percent_of_conductivity": 18}, "structure": {"cell": {"a": 7.385}, "sites": [["Sm", "2a", 0, 0, 0], ["Cu", "6b", 0, 0.5, 0.5], ["Fe", "8c", 0.25, 0.25, 0.25], ["O", "24g", 0, 0.1656, 0.31]], "relaxed_in": "r²SCAN+U (U = 2.5 eV on Fe)", "starting_structure": "a measured one from the Crystallography Open Database"}, "ground_state": {"method": "r²SCAN+U", "program": "our DFT code", "energy_above_hull_meV_per_atom": 6, "magnetic_order_without_4f_moments": "antiferromagnetic"}, "notes_on_the_results": {"notes": ["The isotopes' scattering is by Tamura's formula, with each atom's density of modes from our own sum over 16,666 wavevectors, in place of phono3py's widths. The Boltzmann equation's time includes two further solutions that were made as checks.", "The conductivity may not be converged, since in the relaxation-time approximation it changes by 14% between a coarser mesh of phonons and this one.", "The conductivity would be 9% higher without four-phonon scattering, and unchanged in the relaxation-time approximation.", "Our own correction for the longest sound waves, which phono3py's mesh samples poorly, gives 17% of the conductivity.", "The grains' walls are taken to scatter every phonon. The conductivity in grains includes 0.71 W/(m K) of tunnelling, which was calculated again with the walls' scattering added to the modes' widths.", "Tunnelling isn't calculated again for the mean values without four-phonon scattering and with one isotope of each element, but is held at 0.71 W/(m K).", "By the fitted force constants, the lowest optical mode at Γ is 94 cm⁻¹, with 65% of its kinetic energy on Sm, 16% on Fe and 11% on Cu; and the lowest mode of the waves that double the cell, at N, is 79 cm⁻¹, moving the atoms mostly across the wavevector, with 80% of its kinetic energy on Sm and 13% on Fe. A mode can be low because its atoms are heavy, so these shares needn't show which atom is held most loosely.", "A separate calculation of its harmonic spectrum, by frozen waves, found no imaginary mode at its own wavevectors."]}, "run_times": {"this_property": ["Drawing of randomly displaced supercells: 2 s on 4 vCPUs (AMD EPYC).", "Our DFT code, r²SCAN+U single point, 30 runs (spin-polarised): from 58 s (120 atoms, 6 k-points) to 5.0 min (200 atoms, 12 k-points) on 16 vCPUs (AMD EPYC), summing to 62 min.", "Our DFT code, PBEsol+U single point (40 atoms, 3×3×3 k-mesh, spin-polarised): 23 s on 4 vCPUs (AMD EPYC).", "Our DFT code, PBEsol+U single point, 2 runs (40 atoms, spin-polarised): 20 s (128 k-points) and 23 s (5×5×5 k-mesh) on 16 vCPUs (AMD EPYC).", "Our DFT code, PBEsol+U relaxation (40 atoms, 54 k-points, spin-polarised, 6 steps): 32 s on 16 vCPUs (AMD EPYC).", "Our DFT code, PBEsol+U single point with band energies, 2 runs (40 atoms, 5×5×5 k-mesh, spin-polarised): 35 s (bands at 12 k-points) and 38 s (bands at 32 k-points) on 16 vCPUs (AMD EPYC).", "Our DFT code, PBEsol+U DFPT permittivity and Born charges with their ground state (40 atoms, 5×5×5 k-mesh, 8×8×8 k-mesh for the field's response in a reduced basis, spin-polarised): 6.7 min on 32 vCPUs (AMD EPYC).", "phono3py and FourPhonon, phonon Boltzmann transport with three-phonon scattering and randomly sampled four-phonon processes, after a fit of force constants to given forces (20 atoms, 343 three-phonon q-points): 2.2 min on 16 vCPUs (AMD EPYC).", "Together these used 21 vCPU-hours."]}}